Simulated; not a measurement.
{"material": "Ge/Cd₀.₁₂₅Mg₀.₈₇₅S₀.₉₃₇₅Te₀.₀₆₂₅ on Ge(110)", "family": "junctions between semiconductors of different families", "design": {"substrate": "Ge", "face": "110", "first": "Ge", "second": "Cd0.125Mg0.875S0.9375Te0.0625"}, "method": "VASP, version 6.6.1. Each layer is strained to the substrate's lattice and relaxed in r²SCAN+rVV10, an alloy as one quasirandom cell of 32 atoms. Its band edges are HSE06's, plus the shift that spin–orbit coupling gives the valence edge at Γ in r²SCAN. An alloy's conduction edge is the centre of its lowest valley, by our own unfolding of the cell's states. A cubic alloy's valence edge comes from the centre of its cell's three top levels, which our own code splits again by the standard three-band formula, with the parent crystals' calculated splitting under that strain and the cell's own strength of spin–orbit coupling. A superlattice of the two, of 24 to 128 atoms and relaxed in r²SCAN, lines them up by the electrostatic potential at its inner atoms. Our own optimiser moves the atoms, and a step whose electrons don't converge is discarded and repeated with another algorithm.", "check_against_measurements": {"summary": "Against 14 measured junctions between families, the barrier for holes missed by 0.38 eV on average and by up to 0.75. Ten have germanium or its tin alloy as one side, six of them from one laboratory, and all ten steps came out too large in size. Only two join a III–V to a II–VI, and both came out about 0.2 eV too small. The other two, with silicon and copper chloride, came out 0.6 eV too small, and silicon-rich layers were left out of these rules after that was seen. Ten were measured on (001), where the offset depends on the interface's make-up, and all were calculated on (110). Barriers for electrons missed by 0.34 on average, their changes were no better than predicting none, and the gaps weren't scored.", "properties": {"barrier for holes": {"bar": "missed, with values 0.38 eV off on average against a bar of 0.34, though its error in a change is 0.17 where predicting no change has 0.49", "least_change_taken_as_resolved": "0.65 eV"}}, "failed": {"barrier for electrons": "an error in a change of 0.34 eV, against a bar of 0.17 and 0.33 for predicting no change"}}, "no_result": "The relaxation of Cd₀.₁₂₅Mg₀.₈₇₅S₀.₉₃₇₅Te₀.₀₆₂₅ did not settle in 22 steps.", "run_times": ["r²SCAN+rVV10 relaxation of a strained layer in VASP (4 atoms): 65 s on 16 vCPUs (Intel Xeon).", "r²SCAN and HSE06 levels of a strained layer in VASP (4 atoms): 246 s on 16 vCPUs (Intel Xeon).", "r²SCAN levels of a strained layer, without and with spin–orbit coupling, in VASP (4 atoms): 62 s on 16 vCPUs (Intel Xeon).", "a step, with no result: 6,595 s on 16 vCPUs (Intel Xeon)."]}